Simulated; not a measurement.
{"formula": "Sn6SbTe3S2", "space_group": "C2/m", "property": "Bader charges", "method": {"name": "r²SCAN+rVV10, with Bader's analysis of the density", "program": "our DFT code", "known_error": "In our tests on over 100 crystals, our DFT code's and VASP's mean charges of an element differed by 0.01 e in the median, and by about 0.3 e at most, in perchlorates, where our DFT code's match a calculation with all the electrons."}, "notes": ["Sites are numbered by element in the order of the structure's list, and are given only where an element's atoms differ by 0.05 e or more.", "A Bader charge is not an oxidation state: in a salt it's usually smaller, and in an alloy it also counts how the atoms share the space.", "Our own script averages the atoms' charges, and gives any maximum of the density on a bond between two like atoms of a non-metal or metalloid to those atoms.", "Electrons between the atoms, as in an electride, count as an atom's unless the density has a maximum there.", "The values leave out spin–orbit coupling."], "structure": {"cell": {"a": 7.438, "b": 12.997, "c": 7.477, "beta": 109.55}, "sites": [["Sn", "4i", 0.262, 0, 0.7664], ["Sn", "8j", 0.2471, 0.1712, 0.2274], ["Sb", "2a", 0, 0, 0], ["Te", "2d", 0, 0.5, 0.5], ["Te", "4h", 0, 0.1597, 0.5], ["S", "4g", 0, 0.3257, 0]], "relaxed_in": "r²SCAN+rVV10", "starting_structure": "a calculated one from the Alexandria database"}, "values": {"mean_charges_e": {"Sn": 0.75, "Sb": -0.53, "Te": -0.66, "S": -1.01}, "charges_of_unlike_sites_e": {"Sn1": 0.72, "Sn2": 0.77}, "mean_basin_volumes_Å3": {"Sn": 24.4, "Sb": 32.5, "Te": 35.9, "S": 27.1}}, "ground_state": {"method": "r²SCAN+rVV10", "program": "our DFT code", "energy_above_hull_meV_per_atom": 72, "magnetic_order": "none"}, "run_times": {"this_property": ["Our DFT code, r²SCAN+rVV10 single point with Bader charges (12 atoms, 288 k-points): 24 s on 16 vCPUs (AMD EPYC)."]}}